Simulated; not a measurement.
{"formula": "BaZrO3", "space_group": "Pm-3m", "property": "Seebeck coefficient against doping and temperature", "of": {"carriers": "holes"}, "method": {"name": "Boltzmann equation at a constant relaxation time, on HSE06's bands with spin–orbit coupling, as our own script fitted them to its levels and r²SCAN's", "program": "The DFT code and BoltzTraP2 26.3.1", "known_error": "In our only tests with gaps over 1 eV in r²SCAN, on three oxides and TiCoSb, whose gaps reach 2.2 eV, it fell short of all 14 measured coefficients, typically by a third."}, "notes": ["BoltzTraP2 interpolated the bands from 142 k-points that symmetry leaves distinct, and misses further points near the edges by about 1 meV.", "Each mass is that of one parabolic band with as many holes and the same conductivity or Seebeck coefficient.", "While one sign of carrier conducts, the coefficient depends on how the relaxation time changes with energy, and not on its length. The second set of values has scattering in proportion to the density of states, which in doped crystals missed measurements by more, nearly always falling short, and sometimes had the wrong sign.", "Doping only moves the Fermi level in the static crystal's bands, which is crude at 10²¹ per cm³. Phonon drag and polarons are left out, and whether the crystal can be so doped or so heated isn't calculated.", "The remaining notes are on the crystal's structure and ground state.", "The gap in r²SCAN is typically 20 to 30% too narrow, by our tests."], "caution": "Some of these results are doubtful; see the notes after them.", "values": {"net_doping_per_cm3": [1e+18, 1e+19, 1e+20, 1e+21], "seebeck_coefficient_microvolt_per_K": {"300 K": [735, 537, 341, 156], "600 K": [811, 613, 415, 219], "900 K": [852, 654, 456, 259]}, "seebeck_coefficient_with_scattering_by_density_of_states_microvolt_per_K": {"300 K": [672, 474, 284, 134], "600 K": [783, 585, 388, 201], "900 K": [828, 630, 432, 237]}, "conductivity_over_relaxation_time_1e18_per_ohm_m_s": {"300 K": [0.015, 0.15, 1.5, 14], "600 K": [0.014, 0.14, 1.4, 14], "900 K": [0.014, 0.14, 1.4, 14]}, "fermi_level_below_the_valence_band_top_eV": {"300 K": [-0.15, -0.09, -0.03, 0.05], "600 K": [-0.36, -0.24, -0.12, 0.01], "900 K": [-0.58, -0.41, -0.23, -0.03]}, "conductivity_mass_in_electron_masses": {"300 K": [1.9, 1.9, 1.9, 2.0], "600 K": [2.0, 2.0, 2.0, 2.0], "900 K": [2.0, 2.0, 2.0, 2.0]}, "seebeck_mass_in_electron_masses": {"300 K": [6.5, 6.5, 6.5, 6.5], "600 K": [5.8, 5.9, 5.8, 5.7], "900 K": [5.4, 5.4, 5.4, 5.2]}, "highest_power_factor_over_relaxation_time_1e10_W_per_m_K2_s": {"300 K": 35, "600 K": 68, "900 K": 92}, "doping_at_that_power_factor_per_cm3": {"300 K": 1e+21, "600 K": 1e+21, "900 K": 1e+21}, "seebeck_coefficient_at_that_power_factor_microvolt_per_K": {"300 K": 156, "600 K": 219, "900 K": 259}, "gap_of_these_bands_eV": 4.66}, "structure": {"cell": {"a": 4.205}, "sites": [["Ba", "1a", 0, 0, 0], ["Zr", "1b", 0.5, 0.5, 0.5], ["O", "3c", 0, 0.5, 0.5]], "relaxed_in": "r²SCAN", "starting_structure": "a measured one from the Crystallography Open Database"}, "ground_state": {"method": "r²SCAN", "program": "dft", "energy_above_hull_meV_per_atom": 0, "magnetic_order": "none"}, "notes_on_the_results": {"notes": ["The bands are r²SCAN's, corrected by a fit to HSE06's own levels at 58 k-points. Near the edges the fit misses a point that is left out of it by about 2 meV, on average.", "The bands have a gap of 4.66 eV, against a gap of 3.70 eV in r²SCAN with spin–orbit coupling.", "Within 0.3 eV of their top, the valence bands have maxima at R (one valley, shared by 2 bands), at R (one valley, 0.02 eV lower) and at Γ (one valley, shared by 2 bands, 0.23 eV lower). Valleys with a barrier of under 15 meV between them count as one.", "The highest power factor is sought among the dopings of 10¹⁷ to 10²¹ per cm³ that give the coefficient the carriers' own sign, and leave the Fermi level within 0.5 eV of the gap. At 300, 600 and 900 K it is still rising at one of those limits."]}, "run_times": {"this_property": ["r²SCAN+SOC single point with band energies, 4 runs (5 atoms, 128 k-points): from 10 s (bands at 9 k-points) to 22 s (bands at 28 k-points) on 4 vCPUs, summing to 56 s.", "r²SCAN+SOC single point with band energies (5 atoms, 128 k-points, bands at 114 k-points): 10 s on 16 vCPUs (AMD EPYC).", "Gaussian-process model of a hybrid's correction to the bands, 3 runs: 1 to 2 s each on 4 vCPUs (AMD EPYC), summing to 4 s.", "HSE06+SOC single point with band energies, 2 runs (5 atoms, 5×5×5 k-mesh, light settings): 3.9 min (bands at 20 k-points) and 9.2 min (bands at 28 k-points) on 16 vCPUs.", "BoltzTraP2, band interpolation and Boltzmann transport (5 atoms, 9 bands, 142 irreducible k-points): 7 s on 4 vCPUs (AMD EPYC).", "BoltzTraP2, band interpolation and search for valleys (5 atoms, 9 bands, 142 irreducible k-points): 3 s on 4 vCPUs (AMD EPYC).", "Together these used 3.6 vCPU-hours."]}}